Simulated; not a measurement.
{"formula": "Sr4As2O", "space_group": "I4/mmm", "property": "point defect", "of": {"defect": "N on O's site"}, "method": {"name": "HSE06 supercell at one k-point, with the atoms held where r²SCAN+rVV10 left them after a search in PBEsol, and corrected for its size", "program": "VASP 6.6.1, with our DFT code for the band gap and the permittivities, and pydefect 0.10.1 for the correction", "known_error": "Only two deep acceptors' levels were checked, which were 0.06 and 0.13 eV deeper than measured; it binds localised holes less deeply than our study in r²SCAN, by up to 2 eV in the widest gaps."}, "notes": ["Charges from +1 to −1 were calculated, in a supercell of 56 atoms whose images lie 9.7 Å apart. There, at one mean-value k-point, away from Γ, VASP relaxed ten defect structures with PBEsol, and then, with r²SCAN+rVV10, the best at each charge that the defect held. A relaxation stops, often at its first step in the second functional, once it is predicted to gain under 4 meV more in the first or 8 meV in the second, and that gain is counted. One that runs out of steps may have up to 50 meV left. The size correction (after Kumagai and Oba) uses a static permittivity of 25 to 44 by axis.", "Only the nearest neighbours are listed, so longer bonds may be left out.", "The remaining notes are on the crystal's structure and ground state.", "The gap in r²SCAN+rVV10 is typically 20 to 30% too narrow, by our tests."], "caution": "Some of these results are doubtful; see the notes after them.", "values": {"host_band_gap_eV": 1.83, "stable_charges": [0, -1], "further_charges_may_be_stable": true, "transition_levels": [{"charges": "0/-1", "above_valence_band_eV": null, "below_conduction_band_eV": null}]}, "structure": {"cell": {"a": 4.827, "c": 16.284}, "sites": [["Sr", "4c", 0, 0.5, 0], ["Sr", "4e", 0, 0, 0.1731], ["As", "4e", 0, 0, 0.364], ["O", "2a", 0, 0, 0]], "relaxed_in": "r²SCAN+rVV10", "starting_structure": "a calculated one from the Materials Project"}, "ground_state": {"method": "r²SCAN+rVV10", "program": "our DFT code", "energy_above_hull_meV_per_atom": 0, "magnetic_order": "none"}, "notes_on_the_results": {"notes": ["VASP then ran HSE06 on three of the defect's structures and on the perfect cell, with the atoms held. Those are the states that were stable in r²SCAN or might become so, and the hybrid hasn't tested any other charge. The valence-band top is the perfect cell's highest level, moved by r²SCAN's step from its k-point to the true top, and the gap of 1.8 eV is HSE06's by our DFT code.", "As the Fermi level rises through the gap, the defect's charge goes from 0 to −1. (0/−1) isn't settled: at a charge of 0, the study in r²SCAN, with self-interaction taken out, traps its hole, and the hybrid binds it less than that study does, and by under 0.6 eV if at all, on a structure from that study. It isn't known whether the defect can turn positive.", "Counting from the valence-band top, the study from r²SCAN+rVV10's energies, in the same gap, has (0/−1) at 0.45 eV. That study's energy at a charge of 0 isn't plain r²SCAN's, whose self-interaction tends to spread a carrier. The trapped hole's energy is taken from its orbital, as calculated in the same structure without that carrier.", "At a charge of −1, it has 6 Sr at 2.41 to 2.71 Å, where O had 6 Sr at 2.41 to 2.82 Å.", "With self-interaction taken out, the study in r²SCAN traps a hole 0.45 eV from the valence-band top, at a charge of 0. Methods can differ by half an eV or more on such a carrier, even on one structure.", "These further numbers aren't settled. A state at a charge of 0 isn't counted, since a carrier is bound less than in r²SCAN with its self-interaction taken out. If it is counted, then by HSE06's own states, at 0 and −1, (0/−1) lies 0.25 eV above the valence-band top.", "No starting structure put a second hole into the first one's distortion, so a state with two may lie lower than any here, which would deepen its level or add one."]}, "run_times": {"this_property": ["Our DFT code, r²SCAN single point, 2 runs (7 atoms): 6 s (75 k-points) and 7 s (243 k-points) on 4 vCPUs (AMD EPYC).", "Our DFT code, r²SCAN single point with band energies, 2 runs (7 atoms, 75 k-points): 6 s (bands at 6 k-points) and 13 s (bands at 39 k-points) on 4 vCPUs (AMD EPYC).", "Our DFT code, HSE06 single point with band energies (7 atoms, 75 k-points, bands at 1 k-point): 24 s on 16 vCPUs (AMD EPYC).", "Our DFT code, r²SCAN single point with band energies (7 atoms, 147 k-points, bands at 4 k-points): 8 s on 4 vCPUs (AMD EPYC).", "Our DFT code, r²SCAN DFPT Γ-point phonons, permittivity and Born charges with their ground state (7 atoms, 72 k-points, further k-points of its own for the field's response): 18 s on 16 vCPUs (AMD EPYC).", "Our DFT code, r²SCAN DFPT Γ-point phonons with their ground state (7 atoms, 392 k-points): 32 s on 16 vCPUs (AMD EPYC).", "pydefect, finite-size charge corrections, 16 runs: 2 to 5 s each on 4 vCPUs (AMD EPYC), summing to 45 s.", "Its runs, timed or not, include those on the perfect crystal, and the semilocal search for the defect's structures."]}}